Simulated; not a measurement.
{"formula": "HfZr3C4", "space_group": "Pm-3m", "property": "optical response and colour of a metal", "method": {"name": "r²SCAN", "program": "dft", "known_error": "In our tests on 21 metals, its reflectance near 633 nm missed the measured one by 4 percentage points in the median, but by 19 to 28 in copper, TiN and AuAl₂, and in an earlier test by 38 in VN."}, "notes": ["The spectrum is that of independent particles, without local fields or spin–orbit coupling. The free electrons' damping isn't calculated, but taken as 0.1 eV. The transitions between bands are smeared by 0.1 eV, and their lifetimes, which would smooth peaks and dips, are left out.", "A reflectance is a flat surface's at normal incidence, and the colour is that of its mirror reflection in daylight. They and ε are means over polarisations. The film is free-standing and has that mean ε, and the sunlight is AM1.5G. The sphere is far smaller than the wavelength, and a value for a range is a mean over photon energy.", "The lowest plasmon is taken as the first energy at which ε₁ rises through zero with an ε₂ under 2, or under 5 if that zero is sharp. The strongest peak of energy loss can lie far higher. Over 8 eV ε₁ often grazes zero, so the plasmon can be many eV wide, and another zero could have counted. Its energy hasn't been tested against measurement."], "structure": {"cell": {"a": 4.694}, "sites": [["Hf", "1a", 0, 0, 0], ["Zr", "3c", 0, 0.5, 0.5], ["C", "1b", 0.5, 0.5, 0.5], ["C", "3d", 0.5, 0, 0]], "relaxed_in": "r²SCAN", "starting_structure": "a calculated one from the Alexandria database"}, "values": {"unscreened_plasma_energy_of_free_electrons_eV": 3.14, "lowest_plasmon_eV": 16.11, "interband_onset_eV": null, "reflectance_percent": {"450 nm": 39, "550 nm": 43, "633 nm": 46, "650 nm": 46}, "permittivity_at_633_nm": {"ε1": 3.5, "ε2": 15}, "interband_ε2": {"0.5 eV": 31, "0.75 eV": 32, "1 eV": 25, "1.25 eV": 20, "1.5 eV": 18, "2 eV": 15, "3 eV": 10, "5 eV": 9.5}, "colour_CIELAB": {"L*": 72, "a*": 1, "b*": 5, "C*": 5}, "sunlight_absorbed_by_an_opaque_piece_percent": 52, "daylight_through_a_10_nm_film_percent": 32, "absorption_of_a_small_sphere_in_water_um2_per_um3": {"400 to 700 nm": 16, "700 to 1350 nm": 6.5}, "mean_interband_ε2_from_800_to_2500_nm": 25}, "ground_state": {"method": "r²SCAN", "program": "dft", "energy_above_hull_meV_per_atom": 4, "magnetic_order": "none"}, "notes_on_the_results": {"notes": ["The mean ε₁ first rises through zero at 0.64 eV, but with an ε₂ of 36 that is too damped to count as a plasmon. The lowest zero that is sharp, or has little loss, is the plasmon at 16.11 eV.", "The mean ε₂ of the transitions between bands is already over 1 at 0.3 eV, the lowest energy that is looked at, so no onset is given. A clear window, in which it stays under 1 just above the plasmon, is looked for only where the plasmon lies under 5 eV.", "The absorption of a small sphere of it in water has no strong, clear peak between 0.5 and 5 eV, but rises to 42 μm² per μm³ by 5 eV. The sphere's plasmon needs ε₁ near −3.5 and a small ε₂."]}, "run_times": {"this_property": ["r²SCAN single point with independent-particle optics (8 atoms, 9×9×9 k-mesh, 54 empty bands): 3.1 min on 4 vCPUs (AMD EPYC)."]}}